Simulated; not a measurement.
{"formula": "LiCa2RuO6", "space_group": "P2_1/c", "property": "Mössbauer parameters", "of": {"nucleus": "99Ru"}, "method": {"name": "r²SCAN", "program": "dft", "known_error": "In our tests its isomer shifts missed 11 measured ones by 0.06 mm/s on average, of a range of 1.9."}, "notes": ["The parameters are for atoms at rest. Velocities are for the γ ray of 89.4 keV. The coupling is eQVzz, for the excited level's tabulated quadrupole moment Q of +231 mb (Stone, IAEA, INDC(NDS)-0833, 2021).", "The hyperfine field rests on the calculated magnetic order, leaves out its orbital and dipolar parts, which can be as large, and isn't given as a value. In our tests on two oxides, with parallel spins, it was 0.9 and 2.9 times the measured one.", "The isomer shift is against Ru metal, from the density at the nucleus by a straight line that is fitted to the measured shifts of 11 sites. Four of those are complex ions, which we calculated in salts of our own choice. We haven't compared this nucleus's calculated couplings with measured ones.", "The gradients are those of the magnetic state, whose order, uneven filling of the orbitals or slight distortion can give a site a gradient or an asymmetry that the structure's symmetry forbids.", "The gradient at Ru depends on how its open d shell is filled, which spin–orbit coupling, left out here, can change. In our tests on four salts of Fe with nearly degenerate d orbitals, the splittings were mostly 1.6 to 3 times too large.", "The remaining notes are on the crystal's structure and ground state.", "Without a U, r²SCAN can turn an insulating oxide or halide with moments into a metal.", "r²SCAN can give a metal moments that are too large, or that the real one lacks, and can choose the wrong order."], "caution": "The crystal's structure or ground state is in some doubt; see the notes after the results.", "structure": {"cell": {"a": 5.326, "b": 5.583, "c": 9.183, "beta": 124.89}, "sites": [["Li", "2a", 0, 0, 0], ["Ca", "4e", 0.2312, 0.0666, 0.7467], ["Ru", "2d", 0.5, 0, 0.5], ["O", "4e", 0.1662, 0.186, 0.4557], ["O", "4e", 0.2715, 0.7185, 0.4514], ["O", "4e", 0.3494, 0.0247, 0.2594]], "relaxed_in": "r²SCAN", "starting_structure": "a calculated one from the Alexandria database"}, "values": {"sites": {"Ru": {"isomer_shift_mm_per_s": 0.57, "quadrupole_coupling_mm_per_s": 0.27, "Vzz_1e21_V_per_m2": 3.55, "asymmetry": 0.41, "Vzz_axis": "at 22° to its shortest bond (to O)", "contact_hyperfine_field_T": null}}}, "ground_state": {"method": "r²SCAN", "program": "dft", "energy_above_hull_meV_per_atom": 43, "magnetic_order": "ferromagnetic"}, "notes_on_the_results": {"notes": ["At Ru the calculation gives a contact hyperfine field of −19.6 T, counted as positive along the crystal's net spin moment.", "By Löwdin's projections, Ru's d orbitals hold 5.87 electrons, and dxy + dx²−y² − (dxz + dyz)/2 − dz² is +0.08, with z along the axis of Vzz. These counts move charge from anions to cations, so they compare only between sites with like neighbours, and to about 0.03 electron. A positive imbalance makes Vzz more positive, but uneven p orbitals, which aren't counted, often outweigh it.", "The remaining notes are on the crystal's structure and ground state.", "The ground state leaves out spin–orbit coupling, which is strong on Ru, and can change or remove the moments, and with them the order and any gap."]}, "run_times": {"this_property": ["r²SCAN single point with electric field gradients, 2 runs (20 atoms, spin-polarised): 85 s (420 k-points) and 2.5 min (840 k-points) on 16 vCPUs (Intel Xeon).", "r²SCAN single point (20 atoms, 480 k-points, spin-polarised): 67 s on 16 vCPUs (Intel Xeon).", "Together these used 80 vCPU-minutes."]}}